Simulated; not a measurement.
{"formula": "Na2BiCl6", "space_group": "C2/m", "property": "electric field gradients and quadrupole couplings", "method": {"name": "r²SCAN+rVV10", "program": "dft", "known_error": "In our tests on 74 crystals, none a known magnet or with a U, 83 quadrupole couplings lay typically 10% from the measured ones, but small ones can be far off, and in four salts with nearly degenerate d orbitals Fe's Mössbauer splittings were mostly 1.6 to 3 times too large."}, "notes": ["The gradients are for atoms at rest. Vzz is the tensor's principal value of largest size. A coupling is the size of eQVzz/h, for the isotope's tabulated quadrupole moment Q (Stone, IAEA, INDC(NDS)-0833, 2021, and for Bi arXiv:2503.19488). A site's number counts its element's sites in the structure's order. The gradients are calculated with harder PAW data than usual, which can change the gradients at elements other than Bi by about a tenth.", "Spin–orbit coupling is left out, which can move the gradients at and beside Bi. In our tests it moved some heavy elements' by next to nothing, and Bi's in Bi₂Se₃ by over half.", "The gradients are those of the magnetic state, whose order, uneven filling of the orbitals or slight distortion can give a site a gradient or an asymmetry that the structure's symmetry forbids. Where it makes a site's atoms differ, the largest is given. An NQR line leaves out the hyperfine field of that order, which would split it.", "The remaining notes are on the crystal's structure and ground state.", "r²SCAN+rVV10 can choose the wrong magnetic order, or give one to a crystal that really has none."], "caution": "The crystal's structure or ground state is in some doubt; see the notes after the results.", "structure": {"cell": {"a": 6.92, "b": 11.994, "c": 6.23, "beta": 111.36}, "sites": [["Na", "4g", 0, 0.3325, 0], ["Bi", "2a", 0, 0, 0], ["Cl", "4i", 0.2346, 0, 0.7533], ["Cl", "8j", 0.2388, 0.1571, 0.2538]], "relaxed_in": "r²SCAN+rVV10", "starting_structure": "a calculated one from the Alexandria database"}, "values": {"sites": {"Na": {"Vzz_1e21_V_per_m2": 0.24, "asymmetry": 0.42, "isotope": "23Na", "quadrupole_coupling_size_MHz": 0.61, "highest_NQR_line_MHz": 0.314}, "Bi": {"Vzz_1e21_V_per_m2": 4.44, "asymmetry": 0.51, "Vzz_axis": "at 65° to its shortest bond (to Cl)", "isotope": "209Bi", "quadrupole_coupling_size_MHz": 45.3, "highest_NQR_line_MHz": 7.39}, "Cl1": {"Vzz_1e21_V_per_m2": 16.7, "asymmetry": 0.07, "isotope": "35Cl", "quadrupole_coupling_size_MHz": 32.9, "highest_NQR_line_MHz": 16.5}, "Cl2": {"Vzz_1e21_V_per_m2": 16.0, "asymmetry": 0.04, "isotope": "35Cl", "quadrupole_coupling_size_MHz": 31.6, "highest_NQR_line_MHz": 15.8}}}, "ground_state": {"method": "r²SCAN+rVV10", "program": "dft", "energy_above_hull_meV_per_atom": 61, "magnetic_order": "ferromagnetic", "kind_of_order_is_decided_in_this_method": false}, "notes_on_the_results": {"notes": ["By Löwdin's projections, Bi's p orbital along the axis of Vzz holds 0.62 electrons, and the two across it 0.65 each on average. These counts move charge from anions to cations, so they compare only between sites with like neighbours, and to about 0.03 electron. In our tests an imbalance of under 0.2 electron followed the gradient poorly.", "The remaining notes are on the crystal's structure and ground state.", "The crystal's relaxation began in space group P-1 with 9 atoms in the primitive cell, and ended within 0.03 Å of the higher symmetry of space group C2/m.", "The magnetic order is undecided, since a rougher run with opposed spins, which are slight within the atomic spheres, ended near or below parallel spins and wasn't followed up.", "In r²SCAN+rVV10, a gap as narrow as this crystal's is often half the real one, or less.", "By the formula's charges, its Bi has a partly filled s shell, so in the real crystal those ions may split into two valences, and have no moments. In our tests the lowest forms of BaBiO₃, SrBiO₃ and BiO₂ had two Bi sites and no moments."]}, "run_times": {"this_property": ["r²SCAN+rVV10 single point with electric field gradients, 2 runs (9 atoms, spin-polarised, 800 eV cutoff): 4.9 min (810 k-points) and 33 min (1,716 k-points) on 16 vCPUs (Intel Xeon).", "r²SCAN+rVV10 single point (9 atoms, 392 k-points, spin-polarised): 71 s on 16 vCPUs (Intel Xeon).", "Together these used 11 vCPU-hours."]}}